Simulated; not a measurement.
{"reaction": "BCl → B + Cl", "what": "Loss of Cl from boron monochloride as a radical, in the gas", "about": "Each species is calculated as one uncharged molecule in vacuum, in its lowest form found, whatever its form in a real solid, liquid or vapour. Molecules are chosen to fill series, and some have never been made.", "series": ["Loss of Cl from MCl as a radical, in the gas", "Loss of X from BX as a radical, in the gas", "Loss of Cl from BClₙ as a radical, in the gas"], "method": {"program": "The DFT code, in Gaussian basis sets, with all electrons and scalar relativity (X2C).", "structures": "Shapes, conformers and spins were searched with the learned potential OrbMol-v2. The lowest few of each spin were then relaxed in PBE0-D3(BJ), which also gave the harmonic vibrations. That used x2c-TZVPPall on C and H, and the energies' basis on other atoms.", "energies": "Single points on those structures, each with a search for lower electronic states, in x2c-TZVPPall (quadruple zeta from K on) with added diffuse functions, and with no counterpoise correction. Open shells are unrestricted, and so is a singlet where that lowers it. Each species has the spin that is lowest in ωB97M-V, which is the main method. ωB97M(2) is a double hybrid.", "CCSD(T)": "On restricted Hartree–Fock orbitals, in x2c-TZVPPall, plus MP2's change on going to x2c-QZVPPall with added diffuse functions. Hf to Hg instead have cc-pwCVTZ-PP and cc-pwCVQZ-PP, with core potentials. The valence is correlated, with any shells just under it, and the rest is frozen. It isn't extrapolated to a complete basis.", "thermal_terms": "An ideal gas at 1 bar, of rigid rotors with PBE0-D3(BJ)'s unscaled harmonic vibrations. The entropy of modes under about 100 cm⁻¹ is damped by Grimme's formula. Only one conformer counts, so entropies and free energies of floppy molecules are rough. All the methods share these terms, and the spin–orbit shift.", "charges_and_bond_orders": "Intrinsic charges and spin populations come from the DFT code's own form of intrinsic atomic orbitals, and bond orders are Wiberg–Mayer indices in similar orbitals.", "spin_orbit_coupling": "Only degenerate radicals' first-order lowering is counted, from their PBE0 orbitals, or for a free atom from the DFT code's built-in PBE atom."}, "check_against_measurements": "This reaction counts as unchecked, as the check had too few cases like it. On 36 measured main-group bond enthalpies (nearly all to H, halogens or alkyls, and none of them to Ga or In), ωB97M-V is off by a mean of 10 kJ/mol (3.1%), and passes the marks that were set beforehand.", "check_of_the_search": "Of 139 random reactions that were searched again, with 2.5 times the effort and other random starts, 0 of 263 species and 2 of 32 saddles came out over 4 kJ/mol lower. The largest fall in a barrier was 41 kJ/mol (13%). The reaction enthalpies moved by a mean of 0.1 kJ/mol (0.04%). That leaves out 1 whose repeat hadn't ended.", "products_less_reactants": {"enthalpy_at_298_K_kJ_per_mol": {"ωB97M-V": 520.0, "PBE0-D3(BJ)": 510.9, "r²SCAN-D4": 511.6, "ωB97M(2)": 512.6, "CCSD(T)": 500.6}, "agreement": "The 5 values agree on its sign. They span 19 kJ/mol, or 4% of ωB97M-V's.", "its_parts_kJ_per_mol": {"ωB97M-V electronic energy": 525.1, "spin–orbit shift": -3.8, "PBE0-D3(BJ) zero-point energy": -5.1, "heating to 298 K": 3.7}, "PBE0-D3(BJ)_entropy_at_298_K_J_per_mol_K": 105, "ωB97M-V_Gibbs_energy_at_1_bar_kJ_per_mol": {"298 K": 489, "500 K": 467, "700 K": 444}, "D3(BJ)_dispersion's_part_of_PBE0's_value_kJ_per_mol": 2.2}, "the_broken_bond_in_PBE0-D3(BJ)": {"ligand": "Cl", "distances_Å": {"B–Cl": 1.717}, "bond_order": 1.6, "relaxed_force_constant_N_per_m": 348, "ligand's_intrinsic_charge_e": 0.04, "ligand's_Bader_charge_e": -0.76, "electronic_energy_to_part_the_unrelaxed_fragments_kJ_per_mol": 515, "their_relaxation_afterwards_kJ_per_mol": {"the rest": 0, "the ligand": 0}}, "ceilings_on_the_rate": {"method": "A rough ceiling, as no path was searched: the equilibrium constant, times the rate at which the two products would rejoin if every collision of hard spheres 5 Å across did so, and at most kT/h. A barrier to rejoining, a change of spin or the need to line up makes the real rate lower, perhaps by powers of ten. It's the forward rate alone, in the high-pressure limit, so a small molecule at a reactor's pressure can be far slower, and a surface far faster. The rates aren't checked against measurements, and an error of 10 kJ/mol changes one 8-fold at 300 °C. The methods share their entropies, whose error can be tenfold too, and isn't in the spread.", "200 °C": {"log10_of_the_rate_per_s": {"ωB97M-V": -41.7, "PBE0-D3(BJ)": -40.7, "r²SCAN-D4": -40.8, "ωB97M(2)": -40.9, "CCSD(T)": -39.6}, "spread_across_methods_in_powers_of_ten": 2.1, "in_ωB97M-V": {"set_by": "the products' parting", "ΔH_kJ_per_mol": 522, "log10_of_the_prefactor_of_exp(−ΔH/RT)_per_s": 15.9}}, "300 °C": {"log10_of_the_rate_per_s": {"ωB97M-V": -31.7, "PBE0-D3(BJ)": -30.9, "r²SCAN-D4": -30.9, "ωB97M(2)": -31.0, "CCSD(T)": -29.9}, "spread_across_methods_in_powers_of_ten": 1.8, "in_ωB97M-V": {"set_by": "the products' parting", "ΔH_kJ_per_mol": 523, "log10_of_the_prefactor_of_exp(−ΔH/RT)_per_s": 15.9}}, "400 °C": {"log10_of_the_rate_per_s": {"ωB97M-V": -24.7, "PBE0-D3(BJ)": -24.0, "r²SCAN-D4": -24.0, "ωB97M(2)": -24.1, "CCSD(T)": -23.2}, "spread_across_methods_in_powers_of_ten": 1.5, "in_ωB97M-V": {"set_by": "the products' parting", "ΔH_kJ_per_mol": 524, "log10_of_the_prefactor_of_exp(−ΔH/RT)_per_s": 16.0}}}, "species": [{"species": "BCl", "name": "boron monochloride", "formula": "BCl", "spin": "singlet", "spins_tried": ["singlet", "triplet"], "starts_relaxed": {"by the learned potential": 14, "by DFT, until clearly higher": 2}, "in_PBE0-D3(BJ)": {"bonds_to_the_centre": [{"ligand": "Cl", "count": 1, "distances_Å": {"B–Cl": 1.717}, "bond_order": 1.6, "relaxed_force_constant_N_per_m": 348, "ligand's_intrinsic_charge_e": 0.04}], "centre's_charge_e": {"intrinsic": -0.04, "Bader": 0.76}, "dipole_moment_D": 1.61, "highest_filled_level_eV": -7.47, "orbital_gap_eV": 5.53, "zero_point_energy_kJ_per_mol": 5.1, "entropy_at_298_K_J_per_mol_K": 213, "strongest_harmonic_infrared_bands_[cm⁻¹,km/mol]": [[844, 246]], "atoms_Å": "B 0.000 0.000 0.000; Cl -0.915 0.822 1.199"}}, {"species": "B", "name": "boron atom", "formula": "B", "spin": "doublet", "⟨S²⟩_in_ωB97M-V": 0.751, "spins_tried": ["doublet", "quartet"], "in_PBE0-D3(BJ)": {"centre's_intrinsic_spin_population": 1.0, "dipole_moment_D": 0.0, "highest_filled_level_eV": -5.36, "orbital_gap_eV": 2.91, "zero_point_energy_kJ_per_mol": 0.0, "entropy_at_298_K_J_per_mol_K": 153, "atoms_Å": "B 0.000 0.000 0.000"}}, {"species": "Cl", "name": "chlorine atom", "formula": "Cl", "smiles": "[Cl]", "spin": "doublet", "⟨S²⟩_in_ωB97M-V": 0.752}], "run_times": ["search over shapes, conformers and spins, with the learned potential OrbMol-v2 (2 atoms): 11 s on 4 vCPUs (AMD EPYC).", "PBE0-D3(BJ) relaxations and vibrations, in the DFT code, 3 runs (1 to 2 atoms): 5 to 9 s each on 4 vCPUs (AMD EPYC, Intel Xeon).", "single points in four functionals, with PBE0's charges and bond orders, in the DFT code, 3 runs (1 to 2 atoms): 4 to 11 s each on 4 vCPUs (AMD EPYC, Intel Xeon).", "CCSD(T) in a triple-zeta basis, and MP2 in a quadruple-zeta one, in the DFT code, 3 runs (1 to 2 atoms): 4 to 6 s each on 4 vCPUs (AMD EPYC).", "PBE0-D3(BJ) single points of the two unrelaxed fragments, in the DFT code (1 atoms): 6 s on 4 vCPUs (AMD EPYC)."]}